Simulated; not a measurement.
{"formula": "NbV5Fe6", "space_group": "Cmmm", "property": "orbital make-up of the electronic states", "method": {"name": "r²SCAN, with Löwdin's projections of the states", "program": "our DFT code", "known_error": "In our tests on 61 crystals, our DFT code and VASP agreed within 0.05 eV on a centre and 1 point on a share nine times in ten, but another choice of orbitals often changes a share by 10 to 60% of itself, and typically moves a centre by 0.1 eV, or by 0.3 for an early metal's d and 0.7 for a metal's p."}, "notes": ["Our DFT code projects the states on free atoms' orbitals, made orthogonal by Löwdin's method, and our own script averages over energy, so counts and shares are approximate.", "A shell's centre is the mean energy of the middle 80% of its filled states, over all its element's atoms, and its marks are the means around their 10% and 90% points. Its count includes its share of the bonds, so a formally empty shell has one too.", "Energies are from the Fermi level, and states are counted down to −12 eV, or −17 for Nb 4d and V 3d. A shell may have gaps between its marks, so its centre is a mean and needn't be a level. Weight in a distant band can pull a mark far out, and the centre too.", "Densities of states are of both spins, and are converged to about 5%, except beside narrow peaks and in dips. Those at the Fermi level are averaged over about 0.1 eV, so beside a steep edge they take in its tail.", "The rest of the states lies in shells that aren't named, such as most elements' outer s, or in no orbital, as between the atoms. Most metals' empty p shells aren't projected on, so their neighbours' counts and shares take in part of that weight.", "The remaining notes are on the crystal's structure and ground state.", "r²SCAN puts the magnetic metals Cr, Fe and Co too low in energy beside many of their compounds, so one that has been made can seem unstable, most of all where that element is among its competing phases.", "r²SCAN can give a metal moments that are too large, or that the real one lacks, and can choose the wrong order."], "structure": {"cell": {"a": 4.187, "b": 12.592, "c": 5.942}, "sites": [["Nb", "2a", 0, 0, 0], ["V", "2d", 0, 0, 0.5], ["V", "4i", 0, 0.3317, 0], ["V", "4j", 0, 0.3333, 0.5], ["Fe", "4l", 0, 0.5, 0.2601], ["Fe", "8n", 0, 0.1703, 0.2546]], "relaxed_in": "r²SCAN", "starting_structure": "a calculated one from the Alexandria database"}, "values": {"filled_shells": {"Nb 4d": {"electrons_per_atom": 4.5, "centre_eV": -2.73, "lower_mark_eV": -4.7, "upper_mark_eV": -0.5}, "V 3d": {"electrons_per_atom": 3.9, "centre_eV": -2.32, "lower_mark_eV": -4.2, "upper_mark_eV": -0.6}, "Fe 3d": {"electrons_per_atom": 6.7, "centre_eV": -2.95, "lower_mark_eV": -4.4, "upper_mark_eV": -1.1}}, "states_at_the_fermi_level_per_eV_per_atom": 0.8, "mean_states_per_eV_per_atom_in_ranges_from_the_fermi_level": {"−1.5 to 0 eV": 0.86, "−0.3 to 0 eV": 0.74, "0 to 0.3 eV": 1.01, "0 to 1.5 eV": 1.36}, "shares_at_the_fermi_level_percent": {"V 3d": 46, "Fe 3d": 30, "Nb 4d": 11, "the rest": 12}, "states_at_the_fermi_level_per_eV_per_atom_of_its_element": {"Nb 4d": 1.06, "V 3d": 0.88, "Fe 3d": 0.49}}, "ground_state": {"method": "r²SCAN", "program": "our DFT code", "energy_above_hull_meV_per_atom": 92, "magnetic_order": "ferrimagnetic"}, "notes_on_the_results": {"notes": ["Within 1.5 eV of the Fermi level the density of states, per eV and atom and averaged over about 0.1 eV, is highest (1.80) at the upper end of that range. Within 1.5 eV of the Fermi level it is lowest (0.58) at −0.65 eV."]}, "run_times": {"this_property": ["Our DFT code, r²SCAN single point with density of states (12 atoms, 486 k-points, 3,179-point k-mesh for the density of states, spin-polarised): 1.7 min on 16 vCPUs (AMD EPYC)."]}}